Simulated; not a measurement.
{"material": "amorphous SiO₂/largely crystalline HfO₂ with an oxide layer of 75% Pr and 25% P", "family": "dipole layers between amorphous silica and largely crystalline hafnia", "design": {"dopant": "Pr", "codopant": "P", "share": 25}, "added_cations_1e14_per_cm2": {"P": 1.81, "Pr": 5.44}, "method": "Learned potentials made this structure. NEP89 quenched the two films, and PET-MAD relaxed them, and then, with every mass set to 25 u, melted the middle of the stack at 5000 K, held it at 3200 K for 4.5 ps, cooled it to 1400 K in 9 ps and then to 100 K, and relaxed it. r²SCAN in our DFT code at 500 eV (PAW, Γ point, dipole correction) then relaxed it for up to 12 steps, towards 0.12 eV/Å. Atoms tagged 0 stayed where the potentials put them, and those tagged 2 moved as one body. The undoped stacks' and crystalline oxides' values were calculated beforehand in our DFT code, with the same PAW files. A threshold shift is the vacuum step of a blank, which is the same stack with a layer of HfO₂, less this stack's. The learned potential is poor for open 4f shells, so it melted La in place of Pr, and only the DFT relaxation tells the two apart. There Pr is trivalent, with its 4f electrons held in the core, so their levels are left out of the gap. In trials with P alone, no chain of bonds joined the silica to the hafnia in 3 of 16 cells. The shift of such a cell is that of two separate faces with the oxide between them, and not of a bonded gate stack.", "check_against_measurements": "This method missed its check: for six elements, differences between mean shifts were 0.32 V off, where 0.25 was allowed and predicting no change gives 0.44. That supports a large change's direction, and not its size. The other quantities are unchecked. No measured shift was compared for P. No measured shift was compared for Pr.", "limits": "There is no silicon channel, gate metal or fixed charge, and the layer was put at the interface by hand. The potentials have no explicit long-range electrostatics. PET-MAD's energies favour large dipoles more than r²SCAN's do, so it probably exaggerates differences between layers. The slab's free faces can set its gap. The melt's height is fixed by an assumed volume for each oxide, which the added thickness mostly repeats.", "note": "This is one small glass. Its step scatters from glass to glass by 0.6 to 1.2 V, depending on the layer, so only the mean of many is a prediction. A state's shares are as our DFT code divides it among the atoms, and another division would give other shares.", "caution": "Some of these results are doubtful; see the notes after them.", "zero_of_the_shifts": "The blank only adds HfO₂ to HfO₂, which should shift nothing, yet its vacuum step lies 0.26 ± 0.05 V from that of the stack with no layer, for an unknown cause. So the zero of these shifts is unsure by about that much, and those from the blank were mostly more negative than the measured ones.", "threshold_shift_of_all_cells_V": {"mean": -0.484, "standard_error": 0.085, "cells": 127, "mean_from_the_stack_with_no_layer": -0.223}, "r2SCAN": {"vacuum_step_hafnia_less_silica_eV": -0.019, "slab_gap_eV": 3.838, "highest_filled_state_shares": {"O": 0.96, "Si": 0.0, "Hf": 0.04, "P": 0.0, "Pr": 0.0}, "lowest_empty_state_shares": {"O": 0.69, "Si": 0.29, "Hf": 0.0, "P": 0.0, "Pr": 0.01}, "threshold_shift_V": -1.604, "largest_force_left_eV_per_angstrom": 0.343, "dopants": {"P": {"effective_coordination_number": 3.87, "oxygen_bond_angstrom": 1.528, "share_of_its_oxygens_on_Si": 0.29, "share_of_its_oxygens_on_Hf": 0.0}, "Pr": {"effective_coordination_number": 5.85, "oxygen_bond_angstrom": 2.425, "share_of_its_oxygens_on_Si": 0.34, "share_of_its_oxygens_on_Hf": 0.62}}, "Si_O_Si_bridges": 41, "oxygens_on_one_Si": 13, "O_O_bonds": 0}, "structure_from_the_learned_potentials": {"cell_angstrom": [10.5, 10.5, 30.0], "elements": "O Si O Si O O O Si Si Si Si O O O O O O O Si O O O O O O O O Si Si O O O Si Si Si Si O O O O O Si O Si Si O O Si O O O Si Si Si O O Si O O O O O O O O O O Si Si O O Si O O O O Hf O Hf O Hf O O O O O O O Hf O O O O Hf O Hf Hf Hf Hf Hf O O O O O O O O Hf Hf O O O O O O O O Hf Hf O O Hf O Hf O O Hf O Hf O Hf O O Hf O Hf O Hf Hf O Hf O O P O O O O Pr O O O O Pr O O Pr Pr O O O O Pr P Pr", "tags": "1110001101110111100011001101110100101100111100011110000000010000010000011221121111111212211212212211222212111121112221121222222221121121221211221111111111111111111111", "positions_angstrom": [[10.012, 7.912, 14.206], [2.526, 5.156, 14.314], [6.194, 2.658, 9.722], [8.991, 2.382, 6.58], [5.299, 9.043, 7.48], [9.316, 6.219, 5.494], [1.783, 0.706, 10.902], [8.64, 1.837, 11.839], [4.609, 7.704, 8.062], [1.656, 4.608, 11.63], [5.047, 3.154, 10.74], [3.713, 2.222, 10.61], [9.418, 9.768, 7.842], [10.022, 1.128, 12.323], [9.608, 5.61, 10.021], [5.616, 6.383, 12.024], [4.525, 4.776, 9.988], [3.86, 3.095, 8.368], [1.38, 1.75, 6.939], [6.755, 5.609, 5.487], [0.916, 4.901, 14.566], [4.762, 7.41, 9.662], [10.026, 8.776, 5.493], [5.055, 3.831, 6.228], [7.908, 1.099, 18.273], [8.488, 1.413, 10.275], [8.08, 2.36, 7.934], [5.512, 6.178, 10.475], [10.125, 6.78, 11.03], [8.918, 6.985, 12.159], [10.437, 7.407, 7.692], [7.369, 0.984, 12.516], [5.292, 5.45, 6.16], [2.692, 6.386, 6.511], [2.804, 1.155, 9.705], [8.342, 5.941, 9.12], [6.951, 5.616, 9.918], [10.343, 8.179, 10.175], [0.071, 2.704, 6.853], [8.96, 0.892, 5.876], [2.021, 4.507, 10.03], [1.088, 1.526, 12.161], [0.838, 6.032, 11.747], [2.022, 0.354, 14.948], [9.948, 10.167, 6.344], [8.339, 5.241, 7.679], [8.464, 3.611, 5.661], [7.353, 1.672, 9.18], [7.803, 0.288, 14.861], [3.005, 9.564, 14.834], [3.485, 4.133, 15.093], [4.161, 2.634, 6.846], [5.199, 0.071, 7.994], [8.218, 5.172, 6.06], [0.951, 0.298, 6.341], [2.693, 2.35, 6.174], [10.4, 7.28, 6.061], [2.547, 5.174, 7.604], [3.906, 0.121, 8.973], [2.811, 4.88, 12.71], [8.208, 7.57, 8.961], [5.4, 6.366, 7.527], [3.919, 6.022, 5.477], [6.625, 0.3, 8.702], [1.715, 1.569, 8.503], [5.527, 3.49, 12.177], [4.995, 1.237, 6.868], [9.597, 8.398, 8.692], [3.162, 4.442, 8.932], [3.12, 7.67, 7.405], [1.366, 6.71, 5.66], [10.177, 4.675, 15.648], [2.856, 6.7, 14.764], [1.859, 9.696, 24.519], [1.86, 6.198, 24.523], [0.338, 6.262, 20.906], [4.378, 4.54, 16.819], [1.857, 2.695, 24.519], [6.484, 2.665, 18.885], [8.468, 6.339, 19.788], [4.247, 0.701, 20.465], [10.428, 3.199, 16.354], [2.415, 4.118, 19.931], [5.534, 6.201, 20.962], [2.609, 5.237, 17.55], [4.264, 4.448, 22.509], [5.448, 0.673, 18.857], [9.513, 4.453, 22.508], [3.009, 7.946, 24.094], [7.9, 2.519, 20.477], [8.289, 9.515, 19.962], [9.517, 7.946, 22.51], [5.509, 9.801, 16.611], [3.006, 0.946, 24.092], [6.784, 0.948, 22.706], [4.229, 4.674, 20.407], [0.423, 9.696, 22.99], [5.674, 6.197, 22.994], [9.547, 7.903, 20.36], [1.575, 9.784, 19.128], [9.51, 0.952, 22.507], [1.539, 4.448, 22.705], [9.55, 9.7, 24.458], [9.548, 2.7, 24.459], [3.206, 6.567, 19.988], [9.552, 6.198, 24.465], [2.869, 1.088, 18.987], [5.298, 4.479, 18.748], [4.642, 7.932, 20.364], [1.479, 5.938, 19.171], [6.788, 4.449, 22.703], [8.645, 4.683, 15.097], [0.106, 0.715, 18.592], [4.986, 2.536, 17.156], [4.26, 0.947, 22.509], [7.111, 6.197, 24.522], [4.301, 9.698, 24.467], [3.093, 9.452, 20.4], [9.263, 0.942, 20.23], [8.255, 0.948, 24.091], [5.557, 9.726, 20.951], [4.301, 6.195, 24.462], [8.26, 7.947, 24.093], [1.544, 7.947, 22.703], [3.006, 4.445, 24.093], [7.107, 2.7, 24.52], [6.791, 7.946, 22.705], [5.67, 2.699, 22.993], [7.11, 9.696, 24.52], [6.942, 9.572, 18.286], [5.136, 2.674, 20.675], [5.672, 9.696, 22.994], [0.019, 4.566, 18.874], [0.604, 7.915, 18.844], [0.421, 2.698, 22.99], [10.464, 2.607, 20.688], [8.258, 4.448, 24.093], [1.535, 0.947, 22.702], [4.084, 0.551, 17.198], [0.423, 6.198, 22.993], [5.802, 8.017, 18.775], [9.097, 4.293, 20.205], [4.266, 7.953, 22.512], [4.297, 2.697, 24.462], [7.277, 10.328, 13.53], [2.68, 9.376, 17.528], [5.922, 9.705, 13.53], [7.518, 7.264, 14.22], [2.603, 1.384, 16.085], [1.142, 7.92, 15.932], [8.21, 8.555, 17.242], [5.651, 5.91, 16.153], [0.584, 10.292, 15.512], [8.327, 9.264, 12.912], [9.35, 1.086, 16.385], [8.477, 3.365, 12.186], [1.828, 1.143, 13.534], [7.094, 4.834, 13.231], [7.819, 6.205, 17.318], [10.252, 6.02, 16.611], [7.912, 4.027, 18.466], [0.222, 9.766, 20.837], [1.041, 3.141, 11.904], [1.411, 2.827, 18.242], [8.706, 7.84, 13.496], [4.917, 8.128, 14.975]]}, "structure_after_r2SCAN": {"cell_angstrom": [10.5, 10.5, 30.0], "elements": "O Si O Si O O O Si Si Si Si O O O O O O O Si O O O O O O O O Si Si O O O Si Si Si Si O O O O O Si O Si Si O O Si O O O Si Si Si O O Si O O O O O O O O O O Si Si O O Si O O O O Hf O Hf O Hf O O O O O O O Hf O O O O Hf O Hf Hf Hf Hf Hf O O O O O O O O Hf Hf O O O O O O O O Hf Hf O O Hf O Hf O O Hf O Hf O Hf O O Hf O Hf O Hf Hf O Hf O O P O O O O Pr O O O O Pr O O Pr Pr O O O O Pr P Pr", "tags": "1110001101110111100011001101110100101100111100011110000000010000010000011221121111111212211212212211222212111121112221121222222221121121221211221111111111111111111111", "positions_angstrom": [[10.061, 7.471, 14.116], [2.752, 4.817, 14.083], [6.19, 2.646, 9.692], [8.991, 2.382, 6.58], [5.299, 9.043, 7.48], [9.316, 6.219, 5.494], [1.812, 0.616, 10.837], [8.739, 1.75, 11.837], [4.609, 7.704, 8.062], [1.638, 4.531, 11.54], [5.058, 3.137, 10.735], [3.71, 2.221, 10.595], [9.418, 9.768, 7.842], [10.118, 1.013, 12.314], [9.65, 5.577, 9.935], [5.566, 6.378, 12.076], [4.518, 4.764, 9.992], [3.86, 3.095, 8.368], [1.38, 1.75, 6.939], [6.755, 5.609, 5.487], [1.167, 4.467, 14.335], [4.765, 7.391, 9.666], [10.026, 8.776, 5.493], [5.055, 3.831, 6.228], [8.27, 0.296, 17.858], [8.548, 1.438, 10.245], [8.08, 2.36, 7.934], [5.51, 6.164, 10.514], [10.16, 6.729, 10.966], [8.899, 6.929, 12.005], [10.437, 7.407, 7.692], [7.51, 0.802, 12.424], [5.292, 5.45, 6.16], [2.692, 6.386, 6.511], [2.816, 1.15, 9.687], [8.342, 5.941, 9.12], [6.948, 5.63, 9.928], [10.383, 8.153, 10.143], [0.071, 2.704, 6.853], [8.96, 0.892, 5.876], [1.954, 4.462, 9.938], [1.172, 1.443, 12.109], [0.837, 5.961, 11.712], [2.313, 0.116, 14.708], [9.948, 10.167, 6.344], [8.339, 5.241, 7.679], [8.464, 3.611, 5.661], [7.369, 1.668, 9.188], [7.735, 0.177, 14.816], [3.602, 9.621, 14.615], [3.779, 3.7, 14.556], [4.161, 2.634, 6.846], [5.199, 0.071, 7.994], [8.218, 5.172, 6.06], [0.951, 0.298, 6.341], [2.693, 2.35, 6.174], [10.4, 7.28, 6.061], [2.547, 5.174, 7.604], [3.906, 0.121, 8.973], [2.92, 4.817, 12.438], [8.208, 7.57, 8.961], [5.4, 6.366, 7.527], [3.919, 6.022, 5.477], [6.625, 0.3, 8.702], [1.715, 1.569, 8.503], [5.597, 3.453, 12.146], [4.995, 1.237, 6.868], [9.597, 8.398, 8.692], [3.162, 4.442, 8.932], [3.12, 7.67, 7.405], [1.366, 6.71, 5.66], [10.559, 4.176, 15.531], [3.035, 6.333, 14.648], [2.252, 8.872, 24.03], [2.253, 5.375, 24.034], [0.796, 5.549, 20.399], [4.698, 3.539, 16.301], [2.25, 1.872, 24.03], [6.858, 1.836, 18.46], [8.818, 5.516, 19.468], [4.671, -0.132, 19.985], [10.708, 2.617, 16.018], [2.721, 3.411, 19.606], [5.881, 5.368, 20.468], [2.945, 4.09, 17.141], [4.657, 3.625, 22.021], [5.798, -0.13, 18.329], [9.906, 3.63, 22.019], [3.403, 7.123, 23.606], [8.243, 1.683, 20.055], [8.663, 8.714, 19.523], [9.91, 7.122, 22.021], [5.812, 8.914, 16.198], [3.399, 0.123, 23.603], [7.178, 0.125, 22.217], [4.567, 3.876, 19.899], [0.817, 8.873, 22.501], [6.068, 5.374, 22.505], [9.937, 7.108, 19.896], [1.954, 9.055, 18.744], [9.903, 0.129, 22.018], [1.932, 3.625, 22.216], [9.943, 8.877, 23.969], [9.941, 1.877, 23.97], [3.63, 5.788, 19.242], [9.945, 5.374, 23.976], [3.25, 0.3, 18.597], [5.619, 3.596, 18.22], [5.024, 7.088, 19.85], [1.774, 5.149, 18.579], [7.182, 3.626, 22.215], [9.014, 4.479, 15.104], [0.436, -0.071, 18.142], [5.41, 1.648, 16.522], [4.653, 0.124, 22.02], [7.504, 5.374, 24.033], [4.694, 8.875, 23.978], [3.511, 8.622, 19.92], [9.607, 0.112, 19.792], [8.648, 0.125, 23.602], [5.972, 8.888, 20.436], [4.694, 5.372, 23.974], [8.653, 7.124, 23.605], [1.937, 7.124, 22.214], [3.399, 3.622, 23.604], [7.501, 1.876, 24.032], [7.184, 7.123, 22.216], [6.064, 1.876, 22.504], [7.503, 8.873, 24.031], [7.33, 8.782, 17.811], [5.523, 1.862, 20.188], [6.065, 8.873, 22.505], [0.324, 3.742, 18.548], [0.983, 7.231, 18.374], [0.814, 1.875, 22.501], [10.839, 1.755, 20.251], [8.651, 3.625, 23.604], [1.928, 0.124, 22.214], [4.394, -0.211, 16.667], [0.816, 5.375, 22.505], [6.303, 7.121, 18.303], [9.422, 3.47, 19.825], [4.659, 7.13, 22.023], [4.691, 1.874, 23.973], [7.364, 10.168, 13.449], [2.901, 8.687, 17.019], [6.06, 9.497, 13.227], [7.524, 7.039, 14.054], [2.78, 1.02, 15.98], [1.209, 7.448, 15.808], [8.668, 7.781, 16.851], [6.115, 4.818, 15.617], [0.942, 9.817, 15.081], [8.547, 9.137, 13.034], [9.701, 0.563, 16.024], [8.577, 3.237, 12.302], [2.037, 1.044, 13.398], [7.134, 4.607, 13.44], [7.926, 5.44, 17.143], [10.932, 5.35, 16.645], [8.246, 3.23, 18.073], [0.603, 8.967, 20.381], [1.074, 3.046, 11.823], [1.732, 2.021, 18.012], [8.764, 7.622, 13.42], [5.047, 7.721, 14.347]]}, "notes_on_the_results": {"known_limit": "Where our DFT code holds a lanthanide's 4f shell in the core, it uses pslibrary's PAW files with an added f projector. That projector was set by agreement with VASP, so a repeat in VASP isn't wholly independent. "}, "run_times": ["melt and quench of 2 cells with the learned potential PET-MAD, 64 runs (166 atoms): 2,110 to 5,185 s each on 4 vCPUs (AMD EPYC, Intel Xeon).", "r²SCAN relaxation in our DFT code, 127 runs (166 atoms): 153 to 1,042 s each on 16 vCPUs (AMD EPYC, Intel Xeon).", "HSE06 single point in our DFT code, 4 runs (166 atoms): 473 to 722 s each on 16 vCPUs (AMD EPYC)."]}